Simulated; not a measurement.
{"formula": "FeV2Se5", "space_group": "Cmcm", "property": "orbital make-up of the electronic states", "method": {"name": "r²SCAN+rVV10, with Löwdin's projections of the states", "program": "our DFT code", "known_error": "In our tests on 61 crystals, our DFT code and VASP agreed within 0.05 eV on a centre and 1 point on a share nine times in ten, but another choice of orbitals often changes a share by 10 to 60% of itself, and typically moves a centre by 0.1 eV, or by 0.3 for an early metal's d and 0.7 for a metal's p."}, "notes": ["Our DFT code projects the states on free atoms' orbitals, made orthogonal by Löwdin's method, and our own script averages over energy, so counts and shares are approximate.", "A shell's centre is the mean energy of the middle 80% of its filled states, over all its element's atoms, and its marks are the means around their 10% and 90% points. Its count includes its share of the bonds, so a formally empty shell has one too.", "Energies are from the Fermi level, and states are counted down to −12 eV, or −17 for V 3d and Se 4p. A shell may have gaps between its marks, so its centre is a mean and needn't be a level. Weight in a distant band can pull a mark far out, and the centre too.", "Densities of states are of both spins, and are converged to about 5%, except beside narrow peaks and in dips. Those at the Fermi level are averaged over about 0.1 eV, so beside a steep edge they take in its tail.", "The rest of the states lies in shells that aren't named, such as most elements' outer s, or in no orbital, as between the atoms. Most metals' empty p shells aren't projected on, so their neighbours' counts and shares take in part of that weight.", "These states are calculated without spin–orbit coupling, which would split Se 4p.", "The remaining notes are on the crystal's structure and ground state.", "Without a U, r²SCAN+rVV10 can turn an insulating sulfide or selenide with moments into a metal, as r²SCAN did GaV₄S₈ in our tests, though most such metals had no gap in HSE06 either.", "r²SCAN+rVV10 can give a metal moments that are too large, or that the real one lacks, and can choose the wrong order."], "caution": "The crystal's structure or ground state is in some doubt; see the notes after the results.", "values": {"filled_shells": {"Fe 3d": {"electrons_per_atom": 6.5, "centre_eV": -3.22, "lower_mark_eV": -5.0, "upper_mark_eV": -0.7}, "V 3d": {"electrons_per_atom": 3.8, "centre_eV": -1.96, "lower_mark_eV": -5.2, "upper_mark_eV": -0.3}, "Se 4p": {"electrons_per_atom": 4.4, "centre_eV": -2.95, "lower_mark_eV": -5.0, "upper_mark_eV": -0.9}}, "states_at_the_fermi_level_per_eV_per_atom": 0.39, "mean_states_per_eV_per_atom_in_ranges_from_the_fermi_level": {"−1.5 to 0 eV": 0.76, "−0.3 to 0 eV": 0.61, "0 to 0.3 eV": 0.38, "0 to 1.5 eV": 0.52}, "shares_at_the_fermi_level_percent": {"V 3d": 45, "Se 4p": 37, "Fe 3d": 15, "the rest": 3}, "states_at_the_fermi_level_per_eV_per_atom_of_its_element": {"Fe 3d": 0.47, "V 3d": 0.71, "Se 4p": 0.23}}, "structure": {"cell": {"a": 3.387, "b": 12.892, "c": 15.434}, "sites": [["Fe", "4c", 0, 0.1903, 0.25], ["V", "8f", 0, 0.2809, 0.6019], ["Se", "4c", 0, 0.8198, 0.25], ["Se", "8f", 0, 0.0808, 0.1306], ["Se", "8f", 0, 0.3499, 0.0517]], "relaxed_in": "r²SCAN+rVV10", "starting_structure": "a calculated one, made by putting other elements into a structure from the Materials Project or the Crystallography Open Database and relaxing it with the learned potential PET-OMat"}, "ground_state": {"method": "r²SCAN+rVV10", "program": "our DFT code", "energy_above_hull_meV_per_atom": 59, "magnetic_order": "antiferromagnetic", "kind_of_order_is_decided_in_this_method": false}, "notes_on_the_results": {"notes": ["Within 1.5 eV of the Fermi level the density of states, per eV and atom and averaged over about 0.1 eV, is highest (1.03) at +1.45 eV. Within 1.5 eV of the Fermi level it is lowest (0.19) at +0.40 eV.", "The remaining notes are on the crystal's structure and ground state.", "The magnetic order is undecided, since the lowest states are too close to rank with confidence."]}, "run_times": {"this_property": ["Our DFT code, r²SCAN+rVV10 single point with density of states (32 atoms, 99 k-points, 475-point k-mesh for the density of states, spin-polarised): 8.9 min on 16 vCPUs (AMD EPYC)."]}}